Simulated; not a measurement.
{"formula": "Rb2SnBr6", "space_group": "Fm-3m", "property": "lattice thermal conductivity", "of": {"temperature_K": 600}, "method": {"name": "the phonons' Boltzmann equation by relaxation times, with three-phonon and isotope scattering, and wave-like tunnelling between branches, on forces from r²SCAN+rVV10", "program": "The DFT code and phono3py 4.13, with our own scripts for the force constants", "known_error": "In our tests near 300 K, some in PBEsol, crystals that were too anharmonic for this method or had imaginary modes came out at 0.3 to 4 times the measured value."}, "notes": ["The crystal is taken as perfectly ordered, and any mixing of its elements on one kind of site, as in a solid solution, would usually lower the conductivity, and greatly if their masses differ widely.", "The values leave out spin–orbit coupling.", "The remaining notes are on the crystal's structure and ground state.", "The gap of a halide in r²SCAN+rVV10 is typically 25 to 35% too narrow, by our tests."], "caution": "Some of these results are doubtful; see the notes after them.", "values": {"conductivity_W_per_m_K": null}, "structure": {"cell": {"a": 10.588}, "sites": [["Rb", "8c", 0.25, 0.25, 0.25], ["Sn", "4a", 0, 0, 0], ["Br", "24e", 0.2468, 0, 0]], "relaxed_in": "r²SCAN+rVV10", "starting_structure": "a calculated one from the Materials Project"}, "ground_state": {"method": "r²SCAN+rVV10", "program": "dft", "energy_above_hull_meV_per_atom": 0, "magnetic_order": "none"}, "notes_on_the_results": {"notes": ["The conductivity isn't settled, since the fitted force constants give imaginary phonons, among them one of 6i cm⁻¹ at Γ, with 100% of its kinetic energy on Br, which may be the fit's error or a real instability.", "With the imaginary modes simply left out, phono3py gives 0.20 W/(m K) at 600 K, as a mean over directions. That is by relaxation times and tunnelling, and without four-phonon scattering. It may be far off, and counts as no value. In our test in DFT, five real crystals with modes of up to 110i cm⁻¹ came out at 0.3 to 1.9 times their measured conductivities.", "Its harmonic spectrum, by frozen waves, leaves it unsettled whether any mode is imaginary. The lowest came out at 5i cm⁻¹ at Γ."]}, "run_times": {"this_property": ["Drawing of randomly displaced supercells: 1 s on 4 vCPUs (Intel Xeon).", "r²SCAN+rVV10 single point, 60 runs: from 5 s (27 atoms, 12 k-points) to 17 s (36 atoms, 12 k-points) on 16 vCPUs, summing to 11 min.", "r²SCAN DFPT permittivity and Born charges with their ground state (9 atoms, 4×4×4 k-mesh, further k-points of its own for the field's response): 22 s on 4 vCPUs (AMD EPYC).", "phono3py, harmonic phonons, after a fit of force constants to given forces (9 atoms, 1,331 q-points): 7 s on 16 vCPUs (Intel Xeon).", "phono3py, phonon Boltzmann transport by relaxation times with three-phonon scattering, after a fit of force constants to given forces (9 atoms, 1,331 q-points): 29 s on 16 vCPUs (AMD EPYC).", "Together these used 3.1 vCPU-hours."]}}